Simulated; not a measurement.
{"formula": "Sr2MgIn3Ga4", "space_group": "P-4m2", "property": "plasma frequency and Fermi velocity", "method": {"name": "r²SCAN", "program": "The DFT code and BoltzTraP2 26.3.1", "known_error": "In our tests on 28 metals, its plasma frequencies missed the measured ones by 13% in the median and were mostly too high, most of all in the magnets Fe and FeSn, at 1.7 and 2.6 times the measured."}, "notes": ["BoltzTraP2 interpolated the bands from 1350 irreducible k-points. The sums over the Fermi surface are at 300 K, without spin–orbit coupling. The plasma frequency is Drude's, unscreened. All electrons are taken to have one mean free path λ, which isn't calculated. Correlations that make electrons heavier are left out."], "values": {"plasma_frequency_eV": 4.14, "rms_fermi_velocity_1e5_m_per_s": 7.88, "resistivity_times_mean_free_path_1e-16_ohm_m2": 24.6, "lowest_plasma_frequency_eV": 2.28, "highest_plasma_frequency_eV": 4.81, "resistivity_times_mean_free_path_along_best_axis_1e-16_ohm_m2": 18.8, "resistivity_times_mean_free_path_along_worst_axis_1e-16_ohm_m2": 63.9}, "structure": {"cell": {"a": 4.601, "c": 11.601}, "sites": [["Sr", "2g", 0, 0.5, 0.2562], ["Mg", "1a", 0, 0, 0], ["In", "1b", 0.5, 0.5, 0], ["In", "2g", 0, 0.5, 0.6332], ["Ga", "1c", 0.5, 0.5, 0.5], ["Ga", "1d", 0, 0, 0.5], ["Ga", "2g", 0, 0.5, 0.8626]], "relaxed_in": "r²SCAN", "starting_structure": "a calculated one from the Alexandria database"}, "ground_state": {"method": "r²SCAN", "program": "dft", "energy_above_hull_meV_per_atom": 34, "magnetic_order": "none"}, "notes_on_the_results": {"notes": ["The plasma frequency is 4.81 eV in the ab plane and 2.28 along c, with a root mean square of 4.14. On their own k-mesh, these sums have 0.26 states per eV and atom at the Fermi level.", "The resistivity times λ is 18.8 × 10⁻¹⁶ Ω m² in the ab plane and 63.9 along c, with a harmonic mean of 24.6."]}, "run_times": {"this_property": ["r²SCAN single point with band energies (10 atoms, 196 k-points, bands at 40 k-points): 26 s on 4 vCPUs (AMD EPYC).", "r²SCAN single point with band energies, 8 runs (10 atoms, 196 k-points): from 12 s (bands at 216 k-points) to 53 s (bands at 1,350 k-points) on 16 vCPUs (AMD EPYC), summing to 3.8 min.", "BoltzTraP2, band interpolation and Boltzmann transport, 5 runs (10 atoms, 6 bands): from 3 s (40 irreducible k-points) to 17 s (1,350 irreducible k-points) on 4 vCPUs (AMD EPYC), summing to 39 s.", "Together these used 65 vCPU-minutes."]}}